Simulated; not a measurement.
{"material": "amorphous SiO₂/largely crystalline HfO₂ with an oxide layer of 50% Ca and 50% Sn", "family": "dipole layers between amorphous silica and largely crystalline hafnia", "design": {"dopant": "Sn", "codopant": "Ca", "share": 50}, "added_cations_1e14_per_cm2": {"Ca": 3.63, "Sn": 3.63}, "method": "Learned potentials made this structure. NEP89 quenched the two films, and PET-MAD relaxed them, and then, with every mass set to 25 u, melted the middle of the stack at 5000 K, held it at 3200 K for 4.5 ps, cooled it to 1400 K in 9 ps and then to 100 K, and relaxed it. r²SCAN at 500 eV (PAW, Γ point, dipole correction) then relaxed it for up to 12 steps, towards 0.12 eV/Å. Atoms tagged 0 stayed where the potentials put them, and those tagged 2 moved as one body. The undoped stacks' and crystalline oxides' values were calculated beforehand in the DFT code, with the same PAW files. A threshold shift is the vacuum step of a blank, which is the same stack with a layer of HfO₂, less this stack's.", "check_against_measurements": "This method missed its check: for six elements, differences between mean shifts were 0.32 V off, where 0.25 was allowed and predicting no change gives 0.44. That supports a large change's direction, and not its size. The other quantities are unchecked. No measured shift was compared for Ca. No measured shift was compared for Sn.", "limits": "There is no silicon channel, gate metal or fixed charge, and the layer was put at the interface by hand. The potentials have no explicit long-range electrostatics. PET-MAD's energies favour large dipoles more than r²SCAN's do, so it probably exaggerates differences between layers. The slab's free faces can set its gap. The melt's height is fixed by an assumed volume for each oxide, which the added thickness mostly repeats.", "note": "This is one small glass. Its step scatters from glass to glass by 0.6 to 1.2 V, depending on the layer, so only the mean of many is a prediction. A state's shares are as the DFT code divides it among the atoms, and another division would give other shares.", "zero_of_the_shifts": "The blank only adds HfO₂ to HfO₂, which should shift nothing, yet its vacuum step lies 0.26 ± 0.05 V from that of the stack with no layer, for an unknown cause. So the zero of these shifts is unsure by about that much, and those from the blank were mostly more negative than the measured ones.", "threshold_shift_of_all_cells_V": {"mean": -0.522, "standard_error": 0.074, "cells": 123, "mean_from_the_stack_with_no_layer": -0.273}, "left_out_of_the_mean_because": "the gap was under 0.2 eV", "r2SCAN": {"vacuum_step_hafnia_less_silica_eV": -1.044, "slab_gap_eV": 0.019, "highest_filled_state_shares": {"O": 0.94, "Si": 0.05, "Hf": 0.0, "Sn": 0.02, "Ca": 0.0}, "lowest_empty_state_shares": {"O": 0.58, "Si": 0.02, "Hf": 0.02, "Sn": 0.37, "Ca": 0.0}, "threshold_shift_V": -0.5, "largest_force_left_eV_per_angstrom": 0.981, "dopants": {"Ca": {"effective_coordination_number": 5.32, "oxygen_bond_angstrom": 2.329, "share_of_its_oxygens_on_Si": 0.62, "share_of_its_oxygens_on_Hf": 0.48}, "Sn": {"effective_coordination_number": 4.54, "oxygen_bond_angstrom": 2.03, "share_of_its_oxygens_on_Si": 0.61, "share_of_its_oxygens_on_Hf": 0.5}}, "Si_O_Si_bridges": 40, "oxygens_on_one_Si": 16, "O_O_bonds": 0}, "structure_from_the_learned_potentials": {"cell_angstrom": [10.5, 10.5, 29.0], "elements": "O Si Si Si O O O Si O O O O O O O Si O O Si Si O O Si O O Si O O Si O Si O Si O Si O O O Si O O O O O Si Si O O O Si O O O O Si O O Si O O O O O Si O Si O Si Si Si O O O O O Hf O Hf O O Hf Hf Hf Hf Hf O O O Hf O O O O Hf O Hf O O O O O O O O O O O O O Hf O Hf Hf O Hf Hf O O O O Hf Hf O O O Hf O O Hf O Hf Hf Hf O O O Hf O O O O Hf O O O Sn Ca Sn O O O O Sn O Ca O O O Ca O O O Sn Ca", "tags": "11101010011010101100010010001110100001111110111101101010100001010011101011112111111121212122222122121222122212212221111121112221112222112212212111111111111111111111", "positions_angstrom": [[4.239, 9.424, 11.196], [9.929, 6.588, 9.927], [3.045, 8.415, 11.485], [6.634, 8.382, 7.518], [9.49, 8.276, 13.987], [3.826, 2.789, 8.833], [9.946, 7.507, 11.323], [9.465, 2.589, 8.286], [0.504, 2.255, 7.822], [5.868, 2.591, 13.413], [2.315, 6.376, 7.874], [0.215, 10.23, 7.779], [6.092, 6.474, 11.014], [9.564, 5.928, 6.098], [6.407, 0.53, 11.978], [0.152, 10.073, 6.144], [0.434, 2.533, 12.25], [8.515, 5.781, 10.088], [8.408, 1.641, 5.849], [4.251, 2.934, 7.293], [5.741, 6.997, 7.52], [8.389, 1.849, 13.417], [5.97, 5.375, 7.441], [7.142, 5.053, 6.377], [3.382, 5.249, 10.04], [5.689, 0.572, 6.111], [8.088, 7.968, 6.975], [10.138, 7.206, 8.409], [0.547, 2.298, 10.688], [2.131, 9.142, 12.628], [7.004, 5.288, 10.311], [8.391, 1.663, 7.484], [3.297, 3.637, 10.123], [6.766, 9.087, 8.96], [2.854, 0.858, 6.157], [1.548, 0.157, 5.485], [4.211, 0.313, 5.441], [1.112, 0.881, 10.026], [2.202, 6.283, 9.436], [7.128, 5.362, 14.89], [6.771, 4.02, 11.327], [1.67, 9.005, 15.269], [1.752, 3.288, 10.278], [4.683, 4.481, 6.994], [6.909, 1.298, 13.285], [5.221, 6.517, 12.361], [7.234, 7.923, 15.684], [9.59, 2.507, 9.918], [3.076, 2.492, 6.232], [8.734, 5.261, 14.641], [0.773, 5.703, 10.052], [6.43, 4.784, 8.877], [2.347, 7.742, 10.221], [9.149, 4.119, 7.889], [6.272, 6.776, 15.12], [2.651, 0.53, 7.767], [3.723, 7.15, 12.355], [9.586, 7.378, 6.875], [9.504, 0.503, 5.45], [8.792, 3.213, 5.45], [6.974, 1.133, 5.26], [4.251, 3.089, 11.336], [6.045, 9.573, 6.605], [5.481, 3.632, 12.257], [5.433, 1.809, 7.148], [8.686, 4.574, 6.395], [0.288, 0.175, 13.71], [1.703, 9.98, 13.968], [9.998, 7.112, 12.906], [1.196, 0.878, 8.401], [4.937, 5.017, 12.957], [10.424, 8.464, 5.978], [10.05, 2.733, 18.006], [4.655, 1.859, 16.356], [1.397, 2.541, 20.057], [0.731, 4.103, 16.456], [10.148, 1.207, 21.925], [3.132, 4.018, 19.582], [3.2, 5.385, 18.099], [8.517, 2.541, 20.132], [5.137, 1.278, 18.21], [10.118, 4.036, 19.652], [10.13, 9.138, 19.538], [6.69, 9.158, 19.588], [6.648, 4.986, 23.313], [1.442, 5.131, 19.971], [4.899, 8.938, 23.678], [4.865, 5.128, 19.924], [4.899, 7.57, 22.207], [4.898, 6.568, 15.928], [3.143, 3.736, 21.727], [6.647, 6.454, 21.919], [10.151, 3.735, 21.73], [10.147, 4.984, 23.316], [3.145, 1.206, 21.922], [8.421, 1.315, 18.534], [4.894, 3.689, 23.678], [1.4, 8.935, 23.679], [8.497, 7.874, 19.999], [10.146, 6.454, 21.923], [3.083, 0.463, 18.103], [1.399, 3.688, 23.69], [1.396, 0.877, 23.74], [8.397, 0.881, 23.739], [4.696, 2.563, 19.805], [8.394, 6.133, 23.737], [6.654, 3.733, 21.73], [4.898, 0.879, 23.732], [4.868, 7.83, 20.108], [4.898, 2.32, 22.206], [6.655, 8.983, 21.724], [1.25, 1.297, 18.453], [1.397, 7.569, 22.204], [1.396, 6.131, 23.737], [8.398, 7.572, 22.205], [1.562, 6.586, 18.43], [8.424, 10.366, 19.92], [10.493, 5.21, 17.997], [1.359, 10.314, 19.869], [1.304, 7.82, 20.062], [10.147, 10.232, 23.31], [3.187, 9.33, 19.582], [6.467, 7.907, 18.137], [8.42, 5.053, 19.724], [3.149, 6.455, 21.923], [6.65, 10.235, 23.309], [10.15, 8.984, 21.723], [10.095, 0.159, 18.052], [6.638, 4.104, 19.533], [10.486, 7.948, 17.709], [1.397, 2.322, 22.214], [8.399, 2.324, 22.212], [3.146, 10.231, 23.309], [8.402, 3.689, 23.688], [2.958, 0.546, 14.244], [6.786, 2.583, 18.201], [3.146, 4.984, 23.314], [6.651, 1.206, 21.919], [6.449, 5.307, 17.966], [4.899, 6.131, 23.74], [8.401, 8.938, 23.68], [4.926, 6.591, 18.324], [3.147, 8.983, 21.722], [4.969, 10.331, 19.705], [2.213, 3.017, 17.595], [2.912, 2.102, 15.608], [3.033, 5.97, 14.563], [10.223, 2.038, 13.987], [3.151, 7.957, 18.142], [9.38, 6.158, 15.827], [2.339, 3.904, 15.017], [5.904, 7.373, 13.571], [0.305, 7.595, 15.574], [9.633, 3.861, 14.932], [8.348, 6.572, 17.969], [6.822, 0.095, 17.946], [6.633, 0.192, 14.484], [0.812, 1.979, 15.721], [5.674, 0.089, 9.946], [1.536, 6.131, 16.258], [0.896, 6.714, 13.659], [9.009, 5.798, 13.132], [8.194, 9.654, 15.417], [4.906, 9.797, 13.321]]}, "structure_after_r2SCAN": {"cell_angstrom": [10.5, 10.5, 29.0], "elements": "O Si Si Si O O O Si O O O O O O O Si O O Si Si O O Si O O Si O O Si O Si O Si O Si O O O Si O O O O O Si Si O O O Si O O O O Si O O Si O O O O O Si O Si O Si Si Si O O O O O Hf O Hf O O Hf Hf Hf Hf Hf O O O Hf O O O O Hf O Hf O O O O O O O O O O O O O Hf O Hf Hf O Hf Hf O O O O Hf Hf O O O Hf O O Hf O Hf Hf Hf O O O Hf O O O O Hf O O O Sn Ca Sn O O O O Sn O Ca O O O Ca O O O Sn Ca", "tags": "11101010011010101100010010001110100001111110111101101010100001010011101011112111111121212122222122121222122212212221111121112221112222112212212111111111111111111111", "positions_angstrom": [[4.18, 9.488, 10.779], [9.924, 6.58, 9.89], [3.054, 8.457, 11.188], [6.634, 8.382, 7.518], [9.483, 8.194, 13.893], [3.826, 2.789, 8.833], [9.912, 7.591, 11.189], [9.465, 2.589, 8.286], [0.504, 2.255, 7.822], [5.972, 2.658, 13.401], [2.212, 5.993, 7.844], [0.215, 10.23, 7.779], [6.148, 6.498, 10.884], [9.564, 5.928, 6.098], [6.252, 0.517, 11.978], [0.152, 10.073, 6.144], [0.236, 2.474, 12.218], [8.551, 5.74, 10.028], [8.408, 1.641, 5.849], [4.251, 2.934, 7.293], [5.741, 6.997, 7.52], [8.252, 1.221, 13.845], [5.97, 5.375, 7.441], [7.142, 5.053, 6.377], [3.376, 5.206, 10.068], [5.689, 0.572, 6.111], [8.088, 7.968, 6.975], [10.138, 7.206, 8.409], [0.518, 2.264, 10.678], [2.234, 9.239, 12.369], [7.053, 5.278, 10.271], [8.391, 1.663, 7.484], [3.311, 3.588, 10.15], [6.766, 9.087, 8.96], [2.854, 0.858, 6.157], [1.548, 0.157, 5.485], [4.211, 0.313, 5.441], [1.101, 0.861, 10.02], [2.159, 6.138, 9.414], [7.143, 5.283, 14.634], [6.837, 4.035, 11.319], [1.845, 8.907, 14.973], [1.779, 3.236, 10.392], [4.683, 4.481, 6.994], [6.696, 1.174, 13.359], [5.272, 6.566, 12.211], [7.404, 7.703, 15.546], [9.572, 2.494, 9.904], [3.076, 2.492, 6.232], [8.725, 5.121, 14.319], [0.733, 5.649, 10.076], [6.43, 4.784, 8.877], [2.325, 7.664, 10.023], [9.149, 4.119, 7.889], [6.313, 6.69, 14.901], [2.651, 0.53, 7.767], [3.837, 7.315, 12.159], [9.586, 7.378, 6.875], [9.504, 0.503, 5.45], [8.792, 3.213, 5.45], [6.974, 1.133, 5.26], [4.324, 3.047, 11.321], [6.045, 9.573, 6.605], [5.533, 3.656, 12.221], [5.433, 1.809, 7.148], [8.686, 4.574, 6.395], [0.278, 0.015, 13.572], [1.761, 9.974, 13.76], [9.996, 7.107, 12.737], [1.196, 0.878, 8.401], [4.928, 5.075, 12.815], [10.424, 8.464, 5.978], [9.989, 2.864, 17.621], [4.632, 2.192, 15.999], [1.363, 2.6, 19.657], [0.501, 4.248, 16.072], [10.151, 1.255, 21.544], [3.127, 4.066, 19.215], [3.239, 5.474, 17.775], [8.52, 2.619, 19.757], [5.122, 1.399, 17.757], [10.132, 4.12, 19.327], [10.128, 9.225, 19.16], [6.712, 9.201, 19.257], [6.651, 5.034, 22.933], [1.484, 5.207, 19.648], [4.902, 8.986, 23.297], [4.897, 5.182, 19.583], [4.903, 7.618, 21.827], [4.914, 6.579, 15.661], [3.147, 3.784, 21.347], [6.651, 6.502, 21.538], [10.154, 3.784, 21.35], [10.151, 5.033, 22.936], [3.149, 1.255, 21.542], [8.46, 1.454, 18.159], [4.898, 3.737, 23.298], [1.404, 8.983, 23.299], [8.506, 7.953, 19.613], [10.15, 6.503, 21.543], [3.084, 0.6, 17.642], [1.403, 3.736, 23.31], [1.4, 0.926, 23.36], [8.401, 0.929, 23.358], [4.694, 2.61, 19.364], [8.397, 6.181, 23.356], [6.658, 3.782, 21.35], [4.902, 0.927, 23.352], [4.894, 7.917, 19.73], [4.902, 2.368, 21.826], [6.658, 9.031, 21.344], [1.234, 1.403, 18.007], [1.4, 7.618, 21.824], [1.4, 6.18, 23.357], [8.402, 7.62, 21.825], [1.598, 6.63, 18.115], [8.385, 10.461, 19.494], [10.488, 5.331, 17.733], [1.357, 10.402, 19.401], [1.292, 7.92, 19.671], [10.151, 10.28, 22.93], [3.196, 9.42, 19.188], [6.484, 7.997, 17.771], [8.406, 5.114, 19.413], [3.153, 6.504, 21.542], [6.653, 10.283, 22.929], [10.153, 9.032, 21.343], [10.058, 0.231, 17.613], [6.644, 4.154, 19.188], [10.419, 8.028, 17.317], [1.4, 2.371, 21.833], [8.403, 2.372, 21.831], [3.15, 10.279, 22.929], [8.406, 3.738, 23.308], [2.91, 0.638, 14.029], [6.8, 2.605, 17.825], [3.15, 5.032, 22.934], [6.655, 1.254, 21.539], [6.484, 5.369, 17.615], [4.903, 6.18, 23.36], [8.404, 8.986, 23.3], [4.94, 6.626, 18.004], [3.15, 9.031, 21.342], [5.033, 10.401, 19.161], [2.183, 3.165, 17.263], [2.826, 2.249, 15.36], [2.99, 5.997, 14.302], [10.143, 1.821, 13.92], [3.168, 8.047, 17.79], [9.612, 5.829, 15.489], [2.093, 3.955, 14.643], [6.017, 7.389, 13.402], [0.332, 7.635, 15.31], [9.442, 3.648, 14.607], [8.392, 6.591, 17.666], [6.936, 0.12, 17.301], [6.141, 0.061, 14.506], [0.771, 1.939, 15.586], [5.71, 0.208, 9.819], [1.556, 6.195, 16.003], [0.941, 6.729, 13.364], [9.026, 5.76, 12.866], [7.638, 9.698, 15.549], [4.665, 9.713, 13.037]]}, "run_times": ["melt and quench of 2 cells with the learned potential PET-MAD, 64 runs (164 atoms): 2,916 to 5,098 s each on 4 vCPUs (AMD EPYC, Intel Xeon).", "r²SCAN relaxation, 128 runs (164 atoms): 119 to 1,020 s each on 16 vCPUs (AMD EPYC, Intel Xeon).", "HSE06 single point, 2 runs (164 atoms): 821 to 843 s each on 16 vCPUs (Intel Xeon)."]}